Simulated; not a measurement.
{"formula": "Na5CuO2Te", "space_group": "P4/mmm", "property": "effective masses", "method": {"name": "r²SCAN without spin–orbit coupling or phonons, as the bare bands' conductivity masses, averaged over each edge's carriers at 300 K", "program": "The DFT code and BoltzTraP2 26.3.1", "known_error": "In our tests against HSE06 with spin–orbit coupling, r²SCAN's mean masses were 8% off for the electrons of 12 semiconductors and 13% off for the holes of nine, which were mostly too light."}, "notes": ["A carrier's mass is the harmonic mean over directions.", "The distance to the next band is the least at one k-point, among the states within 0.1 eV of the edge.", "Spin–orbit coupling on its heavy atoms can change the masses markedly.", "The remaining notes are on the crystal's structure and ground state.", "r²SCAN puts Cu's and Ag's filled d levels too high, so such a compound's gap is typically 0.6 to 1.1 eV too narrow, and can close."], "values": {"electron_mass_mₑ": 1.0, "electron_masses_by_direction_mₑ": {"in the ab plane": 1.2, "along c": 0.78}, "electron_density_of_states_mass_mₑ": 1.3, "effective_density_of_conduction_states_at_300_K_per_cm3": 3.8e+19, "conduction_bottom_at": "Γ", "distance_to_the_next_conduction_band_eV": 1.65, "hole_mass_mₑ": 2.7, "hole_masses_by_direction_mₑ": {"in the ab plane": 3.9, "along c": 1.7}, "hole_density_of_states_mass_mₑ": 4.1, "effective_density_of_valence_states_at_300_K_per_cm3": 2.1e+20, "valence_top_at": "Z", "distance_to_the_next_valence_band_eV": 0.0}, "structure": {"cell": {"a": 4.699, "c": 8.32}, "sites": [["Na", "1a", 0, 0, 0], ["Na", "4i", 0, 0.5, 0.2581], ["Cu", "1b", 0, 0, 0.5], ["O", "2g", 0, 0, 0.2857], ["Te", "1c", 0.5, 0.5, 0]], "relaxed_in": "r²SCAN", "starting_structure": "a calculated one, made by putting other elements into a structure from the Materials Project or the Crystallography Open Database and relaxing it with the learned potential PET-OMat"}, "ground_state": {"method": "r²SCAN", "program": "dft", "energy_above_hull_meV_per_atom": 0, "magnetic_order": "none"}, "notes_on_the_results": {"notes": ["Two bands meet at the valence top, to within 5 meV."]}, "run_times": {"this_property": ["r²SCAN single point with band energies, 2 runs (9 atoms, 75 k-points): 10 s (bands at 16 k-points) and 11 s (bands at 40 k-points) on 4 vCPUs (Intel Xeon).", "r²SCAN single point with band energies, 4 runs (9 atoms, 75 k-points): from 6 s (bands at 217 k-points) to 9 s (bands at 320 k-points) on 16 vCPUs (Intel Xeon), summing to 31 s.", "BoltzTraP2, band interpolation and Boltzmann transport (9 atoms, 3 bands, 457 irreducible k-points): 9 s on 4 vCPUs (AMD EPYC).", "Together these used 10 vCPU-minutes."]}}